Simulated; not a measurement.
{"formula": "Tl5Se2Br", "space_group": "I4/mcm", "property": "band gap under pressure", "method": {"name": "r²SCAN+rVV10, from cells of slightly less and more volume with the shape and atoms relaxed, at 0 K", "program": "dft", "known_error": "In our tests of r²SCAN on nine mostly stiff crystals without moments, the gap's dE/d ln V was on average 1.0 eV from the measured one and its dE/dP 7 meV per GPa, though a soft crystal's error per GPa can be many times that."}, "notes": ["The remaining notes are on the crystal's structure and ground state.", "The ground state's two gaps alone don't show whether spin–orbit coupling has inverted the bands.", "With spin–orbit coupling a gap in r²SCAN+rVV10 is usually too narrow, unless the bands are inverted, so it needn't be nearer the real one than the gap without."], "caution": "Some of these results are doubtful; see the notes after them.", "structure": {"cell": {"a": 8.618, "c": 12.935}, "sites": [["Tl", "4c", 0, 0, 0], ["Tl", "16l", 0.1472, 0.6472, 0.1461], ["Se", "8h", 0.3421, 0.8421, 0], ["Br", "4a", 0, 0, 0.25]], "relaxed_in": "r²SCAN+rVV10", "starting_structure": "a calculated one from the Materials Project"}, "values": {"gap_slope_with_pressure_meV_per_GPa": -132, "gap_slope_with_log_volume_eV": 3.65, "least_direct_gap_slope_with_log_volume_eV": 3.65, "hydrostatic_bulk_modulus_GPa": 27.6}, "ground_state": {"method": "r²SCAN+rVV10", "program": "dft", "energy_above_hull_meV_per_atom": 0, "band_gap_eV": 0.41, "band_gap_with_spin_orbit_eV": 0.27, "magnetic_order": "none"}, "notes_on_the_results": {"notes": ["With 2% less and more volume (steps of 0.02 in ln V), and the shape and atoms relaxed, the pressure changes by +0.58 and −0.52 GPa, which is a bulk modulus of 27.6 GPa. Each 1% of volume changes a by 0.27% and c by 0.47%.", "The r²SCAN+rVV10 gap changes by −75 meV when squeezed and by +71 meV when stretched, so dE/d ln V is 3.65 eV and dE/dP is −132.4 meV per GPa.", "The gap stays direct, so the least direct gap has nearly the same slope.", "Spin–orbit coupling may invert the bands, and these values, which leave it out, could then be far off.", "The remaining notes are on the crystal's structure and ground state.", "In r²SCAN+rVV10, a gap as narrow as this crystal's is often half the real one, or less."]}, "run_times": {"this_property": ["r²SCAN+rVV10 relaxation in a fixed cell, 5 runs (16 atoms, 75 k-points): from 8 s to 16 s (both of those: 3 steps) on 16 vCPUs (AMD EPYC), summing to 55 s.", "r²SCAN+rVV10 single point with band energies, 3 runs (16 atoms, 75 k-points, bands at 32 k-points): 7 to 10 s each on 16 vCPUs (AMD EPYC), summing to 27 s.", "Together these used 22 vCPU-minutes."]}}